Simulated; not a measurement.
{"formula": "Y2MnNiGe4", "space_group": "Amm2", "property": "orbital make-up of the electronic states", "method": {"name": "r²SCAN, with Löwdin's projections of the states", "program": "our DFT code", "known_error": "In our tests on 61 crystals, our DFT code and VASP agreed within 0.05 eV on a centre and 1 point on a share nine times in ten, but another choice of orbitals often changes a share by 10 to 60% of itself, and typically moves a centre by 0.1 eV, or by 0.3 for an early metal's d and 0.7 for a metal's p."}, "notes": ["Our DFT code projects the states on free atoms' orbitals, made orthogonal by Löwdin's method, and our own script averages over energy, so counts and shares are approximate.", "A shell's centre is the mean energy of the middle 80% of its filled states, over all its element's atoms, and its marks are the means around their 10% and 90% points. Its count includes its share of the bonds, so a formally empty shell has one too.", "Energies are from the Fermi level, and states are counted down to −12 eV, or −17 for Y 4d, Ge 4s and Ge 4p. A shell may have gaps between its marks, so its centre is a mean and needn't be a level. Weight in a distant band can pull a mark far out, and the centre too.", "Densities of states are of both spins, and are converged to about 5%, except beside narrow peaks and in dips. Those at the Fermi level are averaged over about 0.1 eV, so beside a steep edge they take in its tail.", "The rest of the states lies in shells that aren't named, such as most elements' outer s, or in no orbital, as between the atoms. Most metals' empty p shells aren't projected on, so their neighbours' counts and shares take in part of that weight.", "The d shell of Y is wide enough to take in part of the neighbours' states, so its weight in the filled states and at the Fermi level can be too high.", "The remaining notes are on the crystal's structure and ground state.", "r²SCAN can give a metal moments that are too large, or that the real one lacks, and can choose the wrong order."], "structure": {"cell": {"a": 4.26, "b": 4.15, "c": 16.793}, "sites": [["Y", "2a", 0, 0, 0], ["Y", "2b", 0.5, 0, 0.2109], ["Mn", "2a", 0, 0, 0.7855], ["Ni", "2b", 0.5, 0, 0.429], ["Ge", "2a", 0, 0, 0.3654], ["Ge", "2a", 0, 0, 0.6439], ["Ge", "2b", 0.5, 0, 0.5641], ["Ge", "2b", 0.5, 0, 0.8601]], "relaxed_in": "r²SCAN", "starting_structure": "a calculated one from the Open Quantum Materials Database"}, "values": {"filled_shells": {"Y 4d": {"electrons_per_atom": 2.1, "centre_eV": -2.78, "lower_mark_eV": -8.5, "upper_mark_eV": -0.5}, "Mn 3d": {"electrons_per_atom": 5.7, "centre_eV": -2.95, "lower_mark_eV": -4.6, "upper_mark_eV": -0.9}, "Ni 3d": {"electrons_per_atom": 8.9, "centre_eV": -2.42, "lower_mark_eV": -3.9, "upper_mark_eV": -1.2}, "Ge 4s": {"electrons_per_atom": 1.4, "centre_eV": -9.22, "lower_mark_eV": -11.4, "upper_mark_eV": -4.2}, "Ge 4p": {"electrons_per_atom": 3.0, "centre_eV": -3.56, "lower_mark_eV": -7.4, "upper_mark_eV": -1.1}}, "states_at_the_fermi_level_per_eV_per_atom": 0.5, "mean_states_per_eV_per_atom_in_ranges_from_the_fermi_level": {"−1.5 to 0 eV": 0.5, "−0.3 to 0 eV": 0.39, "0 to 0.3 eV": 0.53, "0 to 1.5 eV": 0.5}, "shares_at_the_fermi_level_percent": {"Y 4d": 27, "Mn 3d": 24, "Ge 4p": 24, "Ni 3d": 12, "Ge 4s": 6, "the rest": 7}, "states_at_the_fermi_level_per_eV_per_atom_of_its_element": {"Y 4d": 0.54, "Mn 3d": 0.97, "Ni 3d": 0.48, "Ge 4s": 0.06, "Ge 4p": 0.24}}, "ground_state": {"method": "r²SCAN", "program": "our DFT code", "energy_above_hull_meV_per_atom": 95, "magnetic_order": "antiferromagnetic"}, "notes_on_the_results": {"notes": ["Within 1.5 eV of the Fermi level the density of states, per eV and atom and averaged over about 0.1 eV, is highest (0.69) at −1.30 eV. Within 1.5 eV of the Fermi level it is lowest (0.37) at −0.15 eV."]}, "run_times": {"this_property": ["Our DFT code, r²SCAN single point with density of states (16 atoms, 324 k-points, 2,048-point k-mesh for the density of states, spin-polarised): 2.5 min on 16 vCPUs (AMD EPYC)."]}}